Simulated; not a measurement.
{"formula": "Cu2CdGeS4", "space_group": "Pmn2_1", "property": "effective masses", "method": {"name": "r²SCAN without spin–orbit coupling or phonons, as the bare bands' conductivity masses, averaged over each edge's carriers at 300 K", "program": "The DFT code and BoltzTraP2 26.3.1"}, "notes": ["A carrier's mass is the harmonic mean over directions.", "The distance to the next band is the least at one k-point, among the states within 0.1 eV of the edge.", "The remaining notes are on the crystal's structure and ground state.", "r²SCAN puts Cu's and Ag's filled d levels too high, so such a compound's gap is typically 0.6 to 1.1 eV too narrow, and can close."], "caution": "Some of these results are doubtful; see the notes after them.", "values": {"electron_mass_mₑ": 0.17, "electron_masses_by_direction_mₑ": {"along c": 0.16, "along a": 0.18, "along b": 0.18}, "electron_density_of_states_mass_mₑ": 0.16, "effective_density_of_conduction_states_at_300_K_per_cm3": 1.6e+18, "conduction_bottom_at": "Γ", "distance_to_the_next_conduction_band_eV": 0.61, "hole_mass_mₑ": 1.0, "hole_masses_by_direction_mₑ": {"along a": 0.54, "along c": 1.8, "along b": 1.9}, "hole_density_of_states_mass_mₑ": 1.2, "effective_density_of_valence_states_at_300_K_per_cm3": 3.5e+19, "valence_top_at": "Γ", "distance_to_the_next_valence_band_eV": 0.0}, "structure": {"cell": {"a": 7.698, "b": 6.536, "c": 6.294}, "sites": [["Cu", "4b", 0.2492, 0.172, 0], ["Cd", "2a", 0, 0.3423, 0.4983], ["Ge", "2a", 0, 0.6776, 0.9958], ["S", "2a", 0, 0.3451, 0.9027], ["S", "2a", 0, 0.7047, 0.3523], ["S", "4b", 0.2304, 0.8449, 0.8629]], "relaxed_in": "r²SCAN", "starting_structure": "a measured one from the Crystallography Open Database"}, "ground_state": {"method": "r²SCAN", "program": "dft", "energy_above_hull_meV_per_atom": 0, "magnetic_order": "none"}, "notes_on_the_results": {"notes": ["The gap of these bands, 0.81 eV, is well under HSE06's with spin–orbit coupling, 1.67, so a light band's mass is probably too light."], "on_the_method": {"known_error": "These bands' gap is far from HSE06's, which our tests don't cover, and a light band's mass can then be off by a factor of two or more."}}, "run_times": {"this_property": ["r²SCAN single point with band energies, 6 runs (16 atoms, 72 k-points): from 21 s (bands at 39 k-points) to 1.9 min (bands at 320 k-points) on 16 vCPUs, summing to 6.7 min.", "BoltzTraP2, band interpolation and Boltzmann transport (16 atoms, 5 bands, 430 irreducible k-points): 11 s on 4 vCPUs (AMD EPYC).", "Together these used 1.8 vCPU-hours."]}}